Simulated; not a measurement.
{"formula": "Ca2Ir3PtSi4", "space_group": "P-4m2", "property": "Mössbauer parameters", "of": {"nucleus": "193Ir"}, "method": {"name": "r²SCAN", "program": "dft", "known_error": "These runs use's own PAW data, which differ from the ground state's."}, "notes": ["Spin–orbit coupling is left out, which can move the gradients at and beside Ir and Pt. In our tests it moved some heavy elements' by next to nothing, and Bi's in Bi₂Se₃ by over half."], "caution": "Some of these results are doubtful; see the notes after them.", "values": {"sites": {"Ir1": {"isomer_shift_mm_per_s": -0.16, "quadrupole_splitting_mm_per_s": 0.28, "Vzz_1e21_V_per_m2": 1.81, "asymmetry": 0, "Vzz_axis": "along c"}, "Ir2": {"isomer_shift_mm_per_s": 1.53, "quadrupole_splitting_mm_per_s": -1.95, "Vzz_1e21_V_per_m2": -12.6, "asymmetry": 0.15, "Vzz_axis": "along c (towards a neighbouring Si)"}}, "mean_isomer_shift_mm_per_s": 0.96}, "structure": {"cell": {"a": 4.081, "c": 10.094}, "sites": [["Ca", "2g", 0, 0.5, 0.2543], ["Ir", "1a", 0, 0, 0], ["Ir", "2g", 0, 0.5, 0.6281], ["Pt", "1b", 0.5, 0.5, 0], ["Si", "1c", 0.5, 0.5, 0.5], ["Si", "1d", 0, 0, 0.5], ["Si", "2g", 0, 0.5, 0.8662]], "relaxed_in": "r²SCAN", "starting_structure": "a calculated one from the Alexandria database"}, "ground_state": {"method": "r²SCAN", "program": "dft", "energy_above_hull_meV_per_atom": 69, "magnetic_order": "none"}, "notes_on_the_results": {"notes": ["The parameters are for atoms at rest. Velocities are for the γ ray of 73 keV. The splitting has the sign of eQVzz, for the ground level's tabulated quadrupole moment Q of +751 mb (Stone, IAEA, INDC(NDS)-0833, 2021). A site's number counts its element's sites in the structure's order.", "At Ir1, a coarser mesh of k-points changes the quadrupole splitting by 0.04 mm/s.", "By Löwdin's projections in the DFT code, Ir1's d orbitals hold 8.12 electrons, and dxy + dx²−y² − (dxz + dyz)/2 − dz² is −0.19, with z along the axis of Vzz; Ir2's d orbitals hold 8.19 electrons, and dxy + dx²−y² − (dxz + dyz)/2 − dz² is +0.03, with z along the axis of Vzz. These counts move charge from anions to cations, so they compare only between sites with like neighbours, and to about 0.03 electron. A positive imbalance makes Vzz more positive, but uneven p orbitals, which aren't counted, often outweigh it.", "The isomer shift is against Ir metal, from the density at the nucleus by a straight line that is fitted to the measured shifts of 7 sites. So few sites make the known error itself unsure, and five of them are complex ions, which we calculated in salts of our own choice."]}, "run_times": {"this_property": ["r²SCAN single point with electric field gradients (10 atoms, 2,312 k-points): 66 s on 4 vCPUs (Intel Xeon).", "r²SCAN single point with electric field gradients on a coarser k-mesh as a check (10 atoms, 1,152 k-points): 67 s on 4 vCPUs (Intel Xeon).", "r²SCAN single point (10 atoms, 576 k-points): 32 s on 4 vCPUs (AMD EPYC).", "Together these used 11 vCPU-minutes."]}}